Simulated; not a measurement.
{"formula": "C5H7N3OS2", "space_group": "P-1", "property": "electric field gradients and quadrupole couplings", "method": {"name": "r²SCAN+rVV10", "program": "dft", "known_error": "In our tests on 74 crystals, 83 quadrupole couplings of various elements lay typically 10% from the measured ones, and within 25% four times in five, though small ones can be far off."}, "notes": ["The gradients are for atoms at rest. Vzz is the tensor's principal value of largest size. A coupling is the size of eQVzz/h, for the isotope's tabulated quadrupole moment Q (Stone, IAEA, INDC(NDS)-0833, 2021). A site's number counts its element's sites in the structure's order.", "Our tests had no ²H, and no ¹⁴N in a molecule. Where water or a CH₃, NH₃ or NH₄ group turns, a measured coupling is an average, and can be far smaller.", "The remaining notes are on the crystal's structure and ground state.", "In a crystal of molecules, the gap in r²SCAN+rVV10 was typically 35 to 45% narrower than by G₀W₀ in our tests."], "caution": "Some of these results are doubtful; see the notes after them.", "values": {"sites": {"C1": {"Vzz_1e21_V_per_m2": -1.45, "asymmetry": 0.37}, "C2": {"Vzz_1e21_V_per_m2": 3.06, "asymmetry": 0.09}, "C3": {"Vzz_1e21_V_per_m2": -1.09, "asymmetry": 0.16}, "C4": {"Vzz_1e21_V_per_m2": 1.06, "asymmetry": 0.36}, "C5": {"Vzz_1e21_V_per_m2": 3.68, "asymmetry": 0.72}, "H1": {"Vzz_1e21_V_per_m2": 2.81, "asymmetry": 0.04, "isotope": "2H", "quadrupole_coupling_size_MHz": 0.195, "highest_NQR_line_MHz": 0.148}, "H2": {"Vzz_1e21_V_per_m2": 2.75, "asymmetry": 0.05, "isotope": "2H", "quadrupole_coupling_size_MHz": 0.19, "highest_NQR_line_MHz": 0.145}, "H3": {"Vzz_1e21_V_per_m2": 2.72, "asymmetry": 0.04, "isotope": "2H", "quadrupole_coupling_size_MHz": 0.188, "highest_NQR_line_MHz": 0.143}, "H4": {"Vzz_1e21_V_per_m2": 2.22, "asymmetry": 0.27, "isotope": "2H", "quadrupole_coupling_size_MHz": 0.153, "highest_NQR_line_MHz": 0.125}, "H5": {"Vzz_1e21_V_per_m2": 2.73, "asymmetry": 0.04, "isotope": "2H", "quadrupole_coupling_size_MHz": 0.188, "highest_NQR_line_MHz": 0.143}, "H6": {"Vzz_1e21_V_per_m2": 2.76, "asymmetry": 0.05, "isotope": "2H", "quadrupole_coupling_size_MHz": 0.191, "highest_NQR_line_MHz": 0.145}, "H7": {"Vzz_1e21_V_per_m2": 2.74, "asymmetry": 0.02, "isotope": "2H", "quadrupole_coupling_size_MHz": 0.189, "highest_NQR_line_MHz": 0.143}, "O": {"Vzz_1e21_V_per_m2": -14.3, "asymmetry": 0.15, "isotope": "17O", "quadrupole_coupling_size_MHz": 8.85, "highest_NQR_line_MHz": 2.64}, "N1": {"Vzz_1e21_V_per_m2": 6.95, "asymmetry": 0.97, "isotope": "14N", "quadrupole_coupling_size_MHz": 3.43, "highest_NQR_line_MHz": 3.41}, "N2": {"Vzz_1e21_V_per_m2": -8.47, "asymmetry": 0.72, "Vzz_axis": "at 44° to its shortest bond (to C)", "isotope": "14N", "quadrupole_coupling_size_MHz": 4.19, "highest_NQR_line_MHz": 3.89}, "N3": {"Vzz_1e21_V_per_m2": -6.35, "asymmetry": 0.68, "Vzz_axis": "at 89° to the line to its nearest atom, an H", "isotope": "14N", "quadrupole_coupling_size_MHz": 3.14, "highest_NQR_line_MHz": 2.89}, "S1": {"Vzz_1e21_V_per_m2": -23.9, "asymmetry": 0.75, "isotope": "33S", "quadrupole_coupling_size_MHz": 40.2, "highest_NQR_line_MHz": 21.9}, "S2": {"Vzz_1e21_V_per_m2": 16.8, "asymmetry": 0.76, "isotope": "33S", "quadrupole_coupling_size_MHz": 28.3, "highest_NQR_line_MHz": 15.4}}}, "structure": {"cell": {"a": 4.999, "b": 7.795, "c": 9.741, "alpha": 89.07, "beta": 93.09, "gamma": 104.25}, "sites": [["C", "2i", 0.0688, 0.3295, 0.1286], ["C", "2i", 0.1313, 0.8324, 0.1141], ["C", "2i", 0.1553, 0.6681, 0.663], ["C", "2i", 0.2986, 0.2051, 0.5897], ["C", "2i", 0.4357, 0.1987, 0.4577], ["H", "2i", 0.0809, 0.8586, 0.2176], ["H", "2i", 0.0776, 0.1477, 0.574], ["H", "2i", 0.1982, 0.9591, 0.0612], ["H", "2i", 0.2365, 0.5947, 0.4708], ["H", "2i", 0.2924, 0.7599, 0.1193], ["H", "2i", 0.3408, 0.3389, 0.6311], ["H", "2i", 0.3812, 0.1232, 0.6649], ["O", "2i", 0.3402, 0.0923, 0.3655], ["N", "2i", 0.0882, 0.4438, 0.3364], ["N", "2i", 0.2176, 0.4423, 0.217], ["N", "2i", 0.3155, 0.6812, 0.5523], ["S", "2i", 0.1815, 0.3022, 0.9669], ["S", "2i", 0.2494, 0.7885, 0.8127]], "relaxed_in": "r²SCAN+rVV10", "starting_structure": "a measured one from the Crystallography Open Database"}, "ground_state": {"method": "r²SCAN+rVV10", "program": "dft", "energy_above_hull_meV_per_atom": 212, "magnetic_order": "none"}, "notes_on_the_results": {"notes": ["By Löwdin's projections, N1's p orbital along the axis of Vzz holds 1.02 electrons, and the two across it 1.40 each on average; N2's p orbital along the axis of Vzz holds 1.54 electrons, and the two across it 1.12 each on average; N3's p orbital along the axis of Vzz holds 1.57 electrons, and the two across it 1.25 each on average. These counts move charge from anions to cations, so they compare only between sites with like neighbours, and to about 0.03 electron. In our tests such counts followed large changes of a gradient, but not always those of about 10%.", "Where the asymmetry is near 1, Vzz's sign and axis say little.", "The remaining notes are on the crystal's structure and ground state.", "Its volume ends 7% smaller than in the measured structure from which it began. The calculation leaves out thermal and zero-point expansion."]}, "run_times": {"this_property": ["r²SCAN+rVV10 single point with electric field gradients (36 atoms, 112 k-points): 16 s on 16 vCPUs (AMD EPYC).", "r²SCAN+rVV10 single point (36 atoms, 112 k-points): 23 s on 16 vCPUs (AMD EPYC).", "Together these used 10 vCPU-minutes."]}}